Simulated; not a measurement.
{"formula": "Ba3MgNb2O9", "space_group": "P-3m1", "property": "point defect", "of": {"defect": "Li on Mg's site"}, "method": {"name": "HSE06 supercell at one k-point, with the atoms held where r²SCAN left them after a search in PBEsol, and corrected for its size", "program": "VASP 6.6.1, with our DFT code for the band gap and the permittivities, and pydefect 0.10.1 for the correction", "known_error": "Only two deep acceptors' levels were checked, which were 0.06 and 0.13 eV deeper than measured."}, "notes": ["Charges from +3 to −1 were calculated, in a supercell of 90 atoms whose images lie 10.0 Å apart. There, at one mean-value k-point, away from Γ, VASP relaxed 13 defect structures with PBEsol, and then, with r²SCAN, the best at each charge that the defect held. A relaxation stops, often at its first step in the second functional, once it is predicted to gain under 4 meV more in the first or 8 meV in the second, and that gain is counted. One that runs out of steps may have up to 50 meV left. The size correction (after Kumagai and Oba) uses a static permittivity of 27 to 45 by axis.", "Only the nearest neighbours are listed, so longer bonds may be left out.", "In such a compound of Nb, HSE06's gap may be too wide as well as too narrow, and the levels' depths err with it.", "The remaining notes are on the crystal's structure and ground state.", "In a wide-gap oxide of Ti, V, Nb, Ta, Mo or W, the gap in r²SCAN is typically 0 to 15% below the measured edge of absorption, by our tests."], "caution": "Some of these results are doubtful; see the notes after them.", "structure": {"cell": {"a": 5.785, "c": 7.1}, "sites": [["Ba", "1a", 0, 0, 0], ["Ba", "2d", "1/3", "2/3", 0.3331], ["Mg", "1b", 0, 0, 0.5], ["Nb", "2d", "1/3", "2/3", 0.8212], ["O", "3e", 0.5, 0, 0], ["O", "6i", 0.1718, 0.8282, 0.6745]], "relaxed_in": "r²SCAN", "starting_structure": "a measured one from the Crystallography Open Database"}, "values": {"host_band_gap_eV": 4.27, "stable_charges": null, "transition_levels": [{"charges": "+2/-1", "above_valence_band_eV": null, "below_conduction_band_eV": null}]}, "ground_state": {"method": "r²SCAN", "program": "our DFT code", "energy_above_hull_meV_per_atom": 0, "magnetic_order": "none"}, "notes_on_the_results": {"notes": ["VASP then ran HSE06 on four of the defect's structures and on the perfect cell, with the atoms held. Those are the states that were stable in r²SCAN or might become so, and the hybrid hasn't tested any other charge. The valence-band top is the perfect cell's highest level, moved by r²SCAN's step from its k-point to the true top, and the gap of 4.3 eV is HSE06's by our DFT code.", "The study in r²SCAN has these doubts. The closed shell at a charge of +1 came out unstable beside a stable open one, from whose structure it wasn't started. So a lower form or spin of it may have been missed, and its energy and levels aren't settled. The hybrid ran only on its structures, so a level beside a charge of +1 isn't settled here either.", "As the Fermi level rises through the gap, the defect's charge seems to go from +2 to −1. (+2/−1) isn't settled, and came out 0.82 eV above the valence-band top and 3.45 eV below the conduction-band bottom. It takes more than one electron at once (negative U), and there the charge +1 lies 0.62 eV higher and 0 lies 0.39 eV higher.", "Counting from the valence-band top, the study from r²SCAN's energies, in the same gap, has (+2/−1) at 0.75 eV. Not all of that study's levels are settled.", "At a charge of −1, it has 6 O at 2.10 to 2.20 Å, where Mg had 6 O at 2.12 Å. At a charge of +2, with one unpaired electron and 88% of the atoms' spin on two O, it has 5 O at 1.88 to 2.27 Å, where Mg had 6 O at 2.12 Å (of which 1 O is now 2.39 Å away), and lies 0.5 Å off the site, and one O atom has moved 1.5 Å off its site.", "At a charge of +2, HSE06 leaves a force of 2.1 eV/Å, net of any in the perfect cell, on an atom, so that state might gain up to some tenths of an eV by relaxing."]}, "run_times": {"this_property": ["Our DFT code, r²SCAN single point (15 atoms, 4×4×4 k-mesh): 8 s on 4 vCPUs (AMD EPYC).", "Our DFT code, HSE06 single point with band energies (15 atoms, 36 k-points, bands at 2 k-points): 39 s on 16 vCPUs (AMD EPYC).", "Our DFT code, r²SCAN single point with band energies (15 atoms, 100 k-points, bands at 4 k-points): 9 s on 4 vCPUs (AMD EPYC).", "Our DFT code, r²SCAN DFPT Γ-point phonons, permittivity and Born charges with their ground state (15 atoms, 4×4×4 k-mesh, further k-points of its own for the field's response): 44 s on 16 vCPUs (Intel Xeon).", "pydefect, finite-size charge corrections, 21 runs: 2 to 3 s each on 4 vCPUs, summing to 49 s.", "Its runs, timed or not, include those on the perfect crystal, and the semilocal search for the defect's structures."]}}